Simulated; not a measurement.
{"series": "Capture at the levels of Mg_Ga–F_i in wurtzite GaN", "what_changes": "the charge", "about": "These values are gathered from the members' own records, and the series may have further members that aren't given here. A pair of members is compared in the methods that have both. The methods disagree on it if two put it in opposite orders, each by more than any stated margin, and it's otherwise too close to tell if one is within that margin. Signs are counted likewise. A percentage is null where the mean size is within the margin. Agreement between methods doesn't show that they're right.", "quantities": [{"quantity": "the level above the valence band, in eV", "methods_and_checks": ["DFT, in supercells of 120 to 224 sites, with the screened hybrid HSE06, r²SCAN with 1/ε∞ of exact exchange (DD-r²SCAN), the middle-range hybrid HISS and plain r²SCAN. Each has its own band edges and its own curves, along the line between the two charges' minima. A small v is a vacancy. HSE06's levels passed their lab check, missing 55 measured ones, mostly in Si, Ge and GaN, by 0.13 eV on average (10% of the gap), while HISS's and r²SCAN's failed it. HSE06's differences within a host missed by 0.14 eV, nearly their own mean size, its only three in oxides were about 0.4 eV too shallow, and no gate oxide or silicon nitride was checked."], "members": [{"member": "(0/-1)", "note": "Its own record has further notes.", "HSE06": 1.28, "DD-r²SCAN": 1.25, "HISS": 1.57, "r²SCAN": 0.51}, {"member": "(-1/-2)", "HSE06": 1.38, "DD-r²SCAN": 1.65, "HISS": 1.82, "r²SCAN": 0.86}], "agreement": {"margin": 0.03, "all methods": {"on_each_member's_sign": {"disagree": 0}, "on_each_pair's_order": {"disagree": 0}}, "DD-r²SCAN against HSE06": {"on_each_member's_sign": {"disagree": 0}, "on_each_pair's_order": {"disagree": 0}, "mean_difference": 0.12, "mean_absolute_difference_as_percent_of_the_mean_size": 11.3, "mean_absolute_difference_in_changes_between_members_as_percent_of_their_mean_size": 300.0}, "HISS against HSE06": {"on_each_member's_sign": {"disagree": 0}, "on_each_pair's_order": {"disagree": 0}, "mean_difference": 0.365, "mean_absolute_difference_as_percent_of_the_mean_size": 27.4, "mean_absolute_difference_in_changes_between_members_as_percent_of_their_mean_size": 150.0}, "r²SCAN against HSE06": {"on_each_member's_sign": {"disagree": 0}, "on_each_pair's_order": {"disagree": 0}, "mean_difference": -0.645, "mean_absolute_difference_as_percent_of_the_mean_size": 48.5, "mean_absolute_difference_in_changes_between_members_as_percent_of_their_mean_size": 250.0}}}, {"quantity": "the mean of the two charges' relaxation energies, in eV", "methods_and_checks": ["DFT, in supercells of 120 to 224 sites, with the screened hybrid HSE06, r²SCAN with 1/ε∞ of exact exchange (DD-r²SCAN), the middle-range hybrid HISS and plain r²SCAN. Each has its own band edges and its own curves, along the line between the two charges' minima. A small v is a vacancy. These missed their lab check: 20 in HSE06, mostly in GaN, were too large by 0.17 eV on average (53% of their mean), as an offset and not a factor, though changes within a host were good to 28%."], "members": [{"member": "(0/-1)", "note": "Its own record has further notes. HSE06's, DD-r²SCAN's, HISS's and r²SCAN's rest on an extended curve. In r²SCAN the relaxation energy of Mg_Ga–F_i(0) is from a calculated point that the curves leave out, where the carrier has partly spread.", "HSE06": 2.94, "DD-r²SCAN": 3.02, "HISS": 3.5}, {"member": "(-1/-2)", "note": "HSE06's, DD-r²SCAN's and r²SCAN's rest on an extended curve.", "HSE06": 1.25, "DD-r²SCAN": 1.29, "HISS": 1.39, "r²SCAN": 1.12}]}, {"quantity": "the classical barrier to capturing an electron, in eV, where the level is in the gap and the curves give one under 2.5", "methods_and_checks": ["DFT, in supercells of 120 to 224 sites, with the screened hybrid HSE06, r²SCAN with 1/ε∞ of exact exchange (DD-r²SCAN), the middle-range hybrid HISS and plain r²SCAN. Each has its own band edges and its own curves, along the line between the two charges' minima. A small v is a vacancy. These missed their lab check: half of 16 in HSE06 were 0.12 to 2.3 eV where the measured activation energy is under 0.09, so a high one doesn't show that the real capture is slow."], "members": [{"member": "(0/-1)", "note": "Its own record has further notes."}, {"member": "(-1/-2)", "HSE06": 0.03, "DD-r²SCAN": 0.07, "r²SCAN": 0.0}]}, {"quantity": "the classical barrier to capturing a hole, in eV, where the level is in the gap and the curves give one under 2.5", "methods_and_checks": ["DFT, in supercells of 120 to 224 sites, with the screened hybrid HSE06, r²SCAN with 1/ε∞ of exact exchange (DD-r²SCAN), the middle-range hybrid HISS and plain r²SCAN. Each has its own band edges and its own curves, along the line between the two charges' minima. A small v is a vacancy. These missed their lab check: half of 16 in HSE06 were 0.12 to 2.3 eV where the measured activation energy is under 0.09, so a high one doesn't show that the real capture is slow."], "members": [{"member": "(0/-1)", "note": "Its own record has further notes."}, {"member": "(-1/-2)", "note": "HSE06's, DD-r²SCAN's, HISS's and r²SCAN's rest on an extended curve.", "HSE06": 0.05, "r²SCAN": 0.0}]}]}